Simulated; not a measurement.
{"formula": "Sc2TeO6", "space_group": "P4_2/mnm", "property": "orbital make-up of the electronic states", "method": {"name": "r²SCAN, with Löwdin's projections of the states", "program": "our DFT code", "known_error": "In our tests on 61 crystals, our DFT code and VASP agreed within 0.05 eV on a centre and 1 point on a share nine times in ten, but another choice of orbitals often changes a share by 10 to 60% of itself, and typically moves a centre by 0.1 eV, or by 0.3 for an early metal's d and 0.7 for a metal's p."}, "notes": ["Our DFT code projects the states on free atoms' orbitals, made orthogonal by Löwdin's method, and our own script averages over energy, so counts and shares are approximate.", "A shell's centre is the mean energy of the middle 80% of its filled states, over all its element's atoms, and its marks are the means around their 10% and 90% points. Its count includes its share of the bonds, so a formally empty shell has one too.", "What a shell has below the lowest energy that is counted, as in the 2s bands of N, O and F, is left out, so its count can be short.", "Energies are from the valence-band top, and states are counted down to −12 eV, or −17 for Te 5s. A shell may have gaps between its marks, so its centre is a mean and needn't be a level. Weight in a distant band can pull a mark far out, and the centre too.", "The shares of the highest filled and the lowest empty state are means over any states that are degenerate with them. Those within 0.3 eV can differ, since a flatter band nearby can outweigh that state.", "The rest of the states lies in shells that aren't named, such as most elements' outer s, or in no orbital, as between the atoms. Most metals' empty p shells aren't projected on, so their neighbours' counts and shares take in part of that weight.", "The d shell of Sc is wide enough to take in part of the neighbours' states, so its weight in the filled states can be too high.", "These states are calculated without spin–orbit coupling, which would split Te 5p.", "The remaining notes are on the crystal's structure and ground state.", "The gap in r²SCAN is typically 20 to 30% too narrow, by our tests."], "structure": {"cell": {"a": 4.739, "c": 9.46}, "sites": [["Sc", "4e", 0, 0, 0.3351], ["Te", "2a", 0, 0, 0], ["O", "4f", 0.2889, 0.2889, 0], ["O", "8j", 0.3117, 0.3117, 0.3463]], "relaxed_in": "r²SCAN", "starting_structure": "a calculated one from the Alexandria database"}, "values": {"filled_shells": {"Sc 3d": {"electrons_per_atom": 1.1, "centre_eV": -3.02, "lower_mark_eV": -5.7, "upper_mark_eV": -1.4}, "Te 5s": {"electrons_per_atom": 0.7, "centre_eV": -9.49, "lower_mark_eV": -9.6, "upper_mark_eV": -9.3}, "Te 5p": {"electrons_per_atom": 1.2, "centre_eV": -5.6, "lower_mark_eV": -6.0, "upper_mark_eV": -4.7}, "O 2p": {"electrons_per_atom": 5.0, "centre_eV": -2.55, "lower_mark_eV": -5.5, "upper_mark_eV": -0.9}}, "shares_within_0.3_eV_of_the_valence_band_top_percent": {"O 2p": 99, "Sc 3d": 1, "the rest": 1}, "shares_within_0.3_eV_of_the_conduction_band_bottom_percent": {"Sc 3d": 47, "Te 5s": 24, "O 2p": 23, "Te 5p": 1, "the rest": 5}, "shares_of_the_highest_filled_state_percent": {"O 2p": 99}, "shares_of_the_lowest_empty_state_percent": {"Sc 3d": 54, "Te 5s": 22, "O 2p": 22, "the rest": 2}}, "ground_state": {"method": "r²SCAN", "program": "our DFT code", "energy_above_hull_meV_per_atom": 11, "magnetic_order": "none"}, "notes_on_the_results": {"notes": ["The remaining notes are on the crystal's structure and ground state.", "The crystal lies 11 meV per atom above another structure of this formula, one from the Materials Project in space group P321."]}, "run_times": {"this_property": ["Our DFT code, r²SCAN single point with density of states (18 atoms, 108 k-points, 864-point k-mesh for the density of states): 14 s on 16 vCPUs (AMD EPYC)."]}}